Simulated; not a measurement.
{"material": "amorphous Al₅₄Si₄₆ oxynitride with 14% N", "family": "silicate glasses and oxynitrides", "design": {"base": "Si", "second": "Al", "second_percent": 54, "third": null, "third_percent": 0, "fourth": null, "fourth_percent": 0, "nitrogen": 14}, "nominal_atomic_percent": {"Al": 20.64, "N": 8.65, "O": 53.14, "Si": 17.58}, "method": "One cell of this glass, which learned potentials quenched from the melt and DFT then relaxed. One cell's values scatter about the glass's. Springs kept the hot anions from pairing. So fast a quench leaves more disorder than a real glass has, and the composition may really crystallise or unmix. VASP then calculated the cells in r²SCAN+rVV10 at one k-point, without spin. A cell counts as relaxed if no force is over 0.15 eV/Å. A learned potential proposes how the ions follow a strain or a field, and directions in which it slides are pinned. That can leave one cell's modulus a fifth too high. The moduli are Voigt's averages, an upper bound. Neighbours are counted within 1.32 times the cation's usual distance to its three nearest anions, and their means are over the cations. The mean bond length averages each kind of bond's median. The formation energy is from the elements' crystals and molecules, whose runs had their own cutoff and k-meshes, with no correction. The electrons' responses are plain r²SCAN's. The spectrum is of independent electrons on a finer mesh, with the empty bands raised by HSE06's shift. Tauc's line is fitted where α is 30,000 to 200,000 per cm, and no gap is given where it ends well below the cells' lowest transitions. The index is at 633 nm, from ε∞ in a finite field, with that spectrum's dispersion.", "check_against_measurements": {"summary": "Against measurements on dense films and bulk glasses of oxides and oxynitrides, this method's mean error, and its root-mean-square error in a change, were: density 1% low and 5% (45 cases); Young's modulus 18% low and 21% (29 cases); index 1% high and 3% (34 cases); dielectric constant κ 3% low and 37% (76 cases); Tauc gap 13% low and 23% (31 cases, and 1 with no value). Over amorphous materials of all sorts, they were 1% high and 2% for 50 bond lengths, and 1% high and 13% for 53 coordination numbers. No formation energy or thermal conductivity was compared.", "properties": {"density": {"bar": "met", "least_change_taken_as_resolved": "12%"}, "Young's modulus": {"bar": "missed, with an error in a change of 21% (23% among films), against a bar of 11% and 64% for predicting no change", "least_change_taken_as_resolved": "26%"}, "refractive index": {"bar": "missed, with an error in a change of 4.1% among films, against a bar of 3.5% and 19% for predicting no change", "least_change_taken_as_resolved": "7%"}, "dielectric constant κ": {"bar": "missed, with an error in a change of 37% (45% among films), against a bar of 15% and 90% for predicting no change", "least_change_taken_as_resolved": "57%"}, "Tauc gap": {"bar": "missed, with an error in a change of 23%, against a bar of 9% and 39% for predicting no change", "least_change_taken_as_resolved": "26%"}, "mean bond length": {"bar": "missed, with an error in a change of 2.7% among films, against a bar of 2% and 22% for predicting no change", "least_change_taken_as_resolved": "4%"}, "mean coordination number": {"bar": "missed, with an error in a change of 13% (15% among films), against a bar of 10% and 69% for predicting no change", "least_change_taken_as_resolved": "17%"}}}, "atoms_in_the_cell": {"Al": 21, "N": 9, "O": 54, "Si": 18}, "density_g_per_cm3": 2.809, "youngs_modulus_gpa": 121.785, "mean_coordination": 4.154, "mean_bond_length_angstrom": 1.748, "formation_energy_ev_per_atom": -2.751, "static_dielectric_constant": 6.743, "refractive_index": 1.659, "tauc_gap_ev": 5.492, "bulk_modulus_gpa": 92.859, "shear_modulus_gpa": 47.52, "electronic_dielectric_constant": 2.707, "hse06_gap_between_levels_at_gamma_ev": 4.538, "failures": [], "structure_from_the_learned_potential": {"cubic_cell_side_angstrom": 10.699, "positions_angstrom": {"Al": [[4.569, 7.695, 4.802], [9.222, 1.195, 7.057], [0.126, 3.512, 6.067], [6.766, 6.949, 3.556], [2.675, 9.773, 0.99], [6.017, 2.022, 5.857], [4.233, 1.258, 8.478], [2.507, 0.39, 3.978], [3.578, 5.653, 3.175], [7.226, 10.073, 4.444], [7.696, 10.201, 9.408], [1.523, 2.999, 3.533], [7.964, 10.204, 1.35], [8.408, 7.619, 9.944], [4.797, 4.417, 0.451], [2.002, 5.939, 6.836], [5.768, 9.911, 7.044], [8.749, 8.977, 6.969], [6.947, 4.628, 9.502], [4.756, 8.976, 9.666], [8.218, 3.698, 1.477]], "N": [[2.0, 9.89, 5.384], [4.678, 3.39, 5.872], [10.366, 8.858, 4.004], [9.514, 4.662, 6.558], [0.052, 2.117, 7.164], [5.107, 5.908, 4.317], [2.837, 2.172, 7.758], [6.586, 3.6, 0.467], [8.036, 2.342, 5.878]], "O": [[1.621, 9.77, 2.333], [7.499, 6.223, 9.577], [2.837, 0.735, 0.466], [2.357, 4.52, 3.426], [9.382, 2.915, 0.42], [4.044, 10.388, 3.226], [4.174, 5.862, 1.386], [7.023, 4.733, 5.597], [8.776, 5.318, 1.541], [4.293, 8.782, 0.75], [4.555, 7.413, 9.103], [6.213, 7.298, 1.928], [5.114, 4.896, 9.476], [10.685, 6.282, 4.865], [5.219, 5.933, 7.005], [6.093, 9.637, 8.757], [1.895, 8.971, 10.365], [9.877, 7.255, 0.016], [2.875, 7.204, 5.742], [1.846, 4.232, 6.166], [3.708, 7.562, 3.066], [7.314, 3.745, 8.059], [5.231, 1.723, 9.777], [8.833, 7.39, 6.363], [2.062, 8.673, 7.765], [9.974, 10.198, 6.393], [9.656, 10.283, 1.681], [3.66, 10.245, 8.935], [7.38, 0.777, 0.223], [8.631, 0.519, 4.178], [4.421, 8.99, 6.249], [2.316, 2.062, 5.057], [7.314, 9.767, 6.213], [8.683, 8.834, 8.666], [2.738, 1.793, 2.834], [10.421, 2.896, 4.359], [0.426, 4.953, 0.391], [5.426, 1.527, 1.766], [7.633, 9.015, 0.136], [8.089, 2.871, 3.022], [8.243, 0.685, 8.314], [2.944, 5.543, 8.2], [6.181, 8.41, 4.415], [3.534, 3.317, 0.742], [0.49, 0.459, 3.917], [1.072, 2.697, 1.528], [1.105, 0.291, 8.77], [8.452, 7.018, 3.617], [5.959, 0.862, 4.471], [0.978, 2.76, 9.675], [0.498, 6.573, 7.326], [5.314, 0.915, 7.066], [6.752, 10.176, 2.644], [0.122, 6.768, 2.346]], "Si": [[9.963, 6.263, 6.358], [8.024, 3.952, 6.634], [3.018, 2.956, 6.251], [10.04, 7.191, 3.696], [2.756, 8.762, 6.328], [5.422, 0.453, 2.951], [2.639, 2.111, 1.241], [6.183, 1.906, 0.333], [8.809, 2.149, 4.249], [2.04, 9.726, 8.989], [4.437, 5.981, 8.439], [4.663, 7.458, 1.702], [5.422, 4.94, 5.707], [10.116, 6.072, 1.037], [0.197, 3.362, 0.25], [0.316, 9.971, 5.145], [1.22, 1.873, 8.322], [0.069, 9.962, 2.75]]}}, "structure_relaxed_by_dft": {"cubic_cell_side_angstrom": 10.683, "positions_angstrom": {"Al": [[4.568, 7.69, 4.79], [9.207, 1.19, 7.05], [0.133, 3.508, 6.062], [6.758, 6.937, 3.548], [2.668, 9.753, 0.988], [6.007, 2.027, 5.855], [4.225, 1.247, 8.468], [2.493, 0.381, 3.969], [3.564, 5.654, 3.172], [7.219, 10.054, 4.435], [7.688, 10.197, 9.4], [1.521, 2.989, 3.533], [7.95, 10.189, 1.354], [8.394, 7.612, 9.928], [4.774, 4.413, 0.443], [1.995, 5.942, 6.821], [5.761, 9.902, 7.034], [8.726, 8.953, 6.952], [6.933, 4.617, 9.492], [4.761, 8.972, 9.657], [8.205, 3.701, 1.469]], "N": [[1.997, 9.883, 5.394], [4.672, 3.394, 5.87], [10.35, 8.84, 4.003], [9.506, 4.651, 6.572], [0.056, 2.103, 7.146], [5.11, 5.902, 4.297], [2.831, 2.16, 7.752], [6.566, 3.607, 0.474], [8.029, 2.334, 5.873]], "O": [[1.627, 9.762, 2.339], [7.499, 6.208, 9.552], [2.823, 0.728, 0.46], [2.347, 4.518, 3.431], [9.357, 2.916, 0.402], [4.035, 10.369, 3.247], [4.172, 5.858, 1.381], [7.021, 4.717, 5.587], [8.78, 5.314, 1.52], [4.294, 8.79, 0.752], [4.568, 7.407, 9.103], [6.211, 7.292, 1.919], [5.106, 4.889, 9.458], [10.666, 6.255, 4.853], [5.218, 5.939, 6.987], [6.088, 9.643, 8.747], [1.886, 8.936, 10.363], [9.88, 7.251, 10.672], [2.876, 7.191, 5.728], [1.84, 4.231, 6.167], [3.7, 7.561, 3.06], [7.293, 3.731, 8.052], [5.223, 1.712, 9.765], [8.8, 7.37, 6.339], [2.071, 8.633, 7.764], [9.948, 10.177, 6.391], [9.647, 10.261, 1.67], [3.65, 10.223, 8.925], [7.367, 0.781, 0.234], [8.614, 0.519, 4.163], [4.42, 8.975, 6.24], [2.313, 2.058, 5.049], [7.303, 9.76, 6.205], [8.659, 8.821, 8.648], [2.727, 1.784, 2.826], [10.407, 2.896, 4.353], [0.44, 4.944, 0.37], [5.409, 1.535, 1.773], [7.621, 9.001, 0.139], [8.081, 2.872, 3.011], [8.237, 0.707, 8.322], [2.94, 5.549, 8.182], [6.18, 8.403, 4.405], [3.514, 3.315, 0.734], [0.489, 0.454, 3.918], [1.055, 2.695, 1.535], [1.091, 0.267, 8.753], [8.444, 6.996, 3.597], [5.957, 0.87, 4.47], [0.985, 2.724, 9.674], [0.493, 6.59, 7.303], [5.304, 0.916, 7.055], [6.732, 10.163, 2.639], [0.136, 6.765, 2.331]], "Si": [[9.939, 6.25, 6.346], [8.016, 3.943, 6.633], [3.015, 2.95, 6.248], [10.032, 7.175, 3.685], [2.754, 8.75, 6.326], [5.407, 0.457, 2.958], [2.622, 2.106, 1.233], [6.17, 1.913, 0.338], [8.798, 2.147, 4.244], [2.03, 9.69, 8.984], [4.437, 5.981, 8.425], [4.659, 7.457, 1.694], [5.42, 4.94, 5.69], [10.122, 6.071, 1.016], [0.196, 3.352, 0.244], [0.317, 9.951, 5.149], [1.217, 1.851, 8.307], [0.071, 9.942, 2.748]]}}, "run_times": ["melt and quench on the learned potential PET-MAD-S 1.6 (with VASP's single points, to correct its pressure), 6 runs (97 to 102 atoms): 3,414 to 7,618 s each on 4 vCPUs (AMD EPYC, Intel Xeon).", "r²SCAN+rVV10 relaxation in VASP, 6 runs (97 to 102 atoms): 201 to 536 s each on 16 vCPUs (AMD EPYC, Intel Xeon).", "r²SCAN response to a field in VASP, 4 runs (97 to 102 atoms): 532 to 1,075 s each on 16 vCPUs (AMD EPYC, Intel Xeon).", "r²SCAN+rVV10 force constants in VASP, 4 runs (97 to 102 atoms): 427 to 621 s each on 16 vCPUs (AMD EPYC, Intel Xeon).", "r²SCAN+rVV10 elastic constants in VASP, 6 runs (97 to 102 atoms): 605 to 947 s each on 16 vCPUs (AMD EPYC, Intel Xeon).", "HSE06 levels in VASP, 4 runs (97 to 102 atoms): 84 to 169 s each on 16 vCPUs (AMD EPYC).", "r²SCAN optical spectrum in VASP, 4 runs (97 to 102 atoms): 330 to 715 s each on 16 vCPUs (AMD EPYC, Intel Xeon)."]}